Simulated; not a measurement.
{"material": "ZrO2 with Al on 3.12% of the cation sites and F on 1.56% of the anion sites, stress-free", "wanted": "its permittivity, stiffness and piezoelectric constants", "series": ["Fluorite oxides with 1 Al on cation sites and 1 F on anion sites, in a cell of 32 formula units, stress-free: the host changes", "ZrO2 with 1 X on cation sites and 1 F on anion sites, in a cell of 32 formula units, stress-free: the element X changes", "ZrO2 with 1 Al on cation sites and 1 X on anion sites, in a cell of 32 formula units, stress-free: the element X changes", "ZrO2 with n Al on cation sites and n F on anion sites, in a cell of 32 formula units, stress-free: the number n changes"], "method": "Plane-wave PAW DFT in our DFT code, at 0 K, in a neutral periodic cell of 32 formula units, Zr31AlO63F, with a smooth cutoff centred at 570 eV (510 in HSE06). Structures were searched with the learned potential PET-MAD, and relaxed on the forces of r²SCAN+rVV10. The cations are in one fixed quasi-random arrangement. Vacancies and guest anions are on the lowest sites that a search of each stress-free phase found. The search for the tetragonal phase leans against forms in which Hf and Zr lose their eighth bond, so such a form can lie lower. The cell's edges are relaxed and its angles held, but for the monoclinic one. Values in r²SCAN, PBEsol, LDA and HSE06 are each relaxed again in that functional, on its own lattice. Gaps are between the last filled and the first empty level on four k-points that include Γ, after a search for lower electronic states. Optical permittivities and Born charges are by perturbation theory, on k-points that our DFT code refines. The ions' harmonic response, the stiffness and the Berry phases are by finite differences on the k-point (¼, ¼, ¼), and in HSE06 on those four points.", "definitions": "Permittivities are relative and at fixed strain, stiffnesses are at fixed field, and piezoelectric constants are the proper ones. All are those of one domain, with no part from moving walls, hopping defects or a change of phase. Axes 1, 2 and 3 are x, y and z, which lie along or near each cell's a, b and c. In the polar phase a is the long axis, and c points along the polarisation as counted from the fluorite structure. The tetragonal phase has a cell like the fluorite's, and its fourfold axis is that of its largest shift, which is usually a. d33f is along c, with the plane across it clamped. A mean is a third of the trace. The effective polar frequency is that at which one vibration with all the Born charges' strength would give the ions' part of the permittivity. The shifts are means along axis 3, for a field or a strain along it, and linearity is tested only there. Coordinations are Hoppe's effective ones.", "known_errors": ["Mean errors of r²SCAN+rVV10 against measurements at room temperature, with marks that were set beforehand: monoclinic and polar fluorites' static permittivity, 17% on 4 values (mark 25%); bulk yttria-stabilised zirconia's static permittivity, 21% on 4 values (mark 20%) and 44% on 1 change with doping, which misses; doped tetragonal and cubic films' static permittivity, 41% on 6 values (mark 25%), which misses; yttria-stabilised zirconia's optical permittivity, 9% on 1 value (mark 10%).", "For HfO2 and its alloys alone, the sizes were off by these amounts: static permittivity −31 to +145% (8 values).", "For ZrO2 and its alloys alone, the sizes were off by these amounts: static permittivity −11 to +27% (6 values); optical permittivity +9% (1 value).", "Laboratories differ by up to about half on these permittivities. Stiffnesses, piezoelectric constants, strained films and uncompensated vacancies weren't checked against measurements.", "Against denser k-meshes, in one or two doped cells, the semilocal permittivities, stiffnesses and e33 moved by 0.2% at most, and the shears' e by under 2%, but the one k-point splits tetragonal HfO2's two equal principal values by up to 6%.", "In 16 polar cells VASP, along our DFT code's patterns of shifts, differed on average by 2.9% in the ions' part of ε33, 3.7% in e33 and 0.6% in C33.", "In 3 doped hafnias, the standard deviation between two or three quasi-random arrangements was 0 to 2% in the monoclinic phase's mean static permittivity, 1 to 5% in the polar one's, 18 to 39% in the tetragonal one's and 7 to 43% in e33.", "In 5 doped zirconias, the standard deviation between two or three quasi-random arrangements was 0 to 1% in the monoclinic phase's mean static permittivity, 1 to 10% in the polar one's, 2 to 7% in the tetragonal one's and 3 to 32% in e33."], "phases": {"polar orthorhombic (Pca2₁)": {"mean_static_permittivity": {"r²SCAN+rVV10": 24.8, "r²SCAN": 25.6, "PBEsol": 26.1, "LDA": 24.3, "HSE06": 24.7}, "static_permittivity_11_22_33": {"r²SCAN+rVV10": [20.7, 26.5, 27.2], "r²SCAN": [21.1, 27.6, 28.1], "PBEsol": [21.9, 28.4, 27.9], "LDA": [20.6, 26.3, 26.0], "HSE06": [20.4, 26.5, 27.0]}, "mean_optical_permittivity": {"r²SCAN+rVV10": 4.97, "r²SCAN": 4.95, "PBEsol": 5.42, "LDA": 5.4, "HSE06": 4.61}, "e33_C_per_m2": {"r²SCAN+rVV10": -1.65, "r²SCAN": -1.48, "PBEsol": -1.55, "LDA": -1.77, "HSE06": -1.41}, "e31_C_per_m2": {"r²SCAN+rVV10": -1.89, "r²SCAN": -2.16, "PBEsol": -1.78, "LDA": -1.39, "HSE06": -2.24}, "e32_C_per_m2": {"r²SCAN+rVV10": -1.96, "r²SCAN": -1.93, "PBEsol": -1.85, "LDA": -1.79, "HSE06": -1.83}, "e15_C_per_m2": {"r²SCAN+rVV10": -0.32, "r²SCAN": -0.38, "PBEsol": -0.32, "LDA": -0.23, "HSE06": -0.41}, "e24_C_per_m2": {"r²SCAN+rVV10": 0.71, "r²SCAN": 0.71, "PBEsol": 0.76, "LDA": 0.76, "HSE06": 0.61}, "d33_pm_per_V": {"r²SCAN+rVV10": -2.4, "r²SCAN": -1.7, "PBEsol": -2.3, "LDA": -3.2, "HSE06": -1.5}, "d31_pm_per_V": {"r²SCAN+rVV10": -3.5, "r²SCAN": -5.0, "PBEsol": -3.3, "LDA": -1.4, "HSE06": -5.6}, "d32_pm_per_V": {"r²SCAN+rVV10": -3.1, "r²SCAN": -2.9, "PBEsol": -3.0, "LDA": -2.9, "HSE06": -2.4}, "d15_pm_per_V": {"r²SCAN+rVV10": -3.8, "r²SCAN": -5.0, "PBEsol": -4.1, "LDA": -2.6, "HSE06": -5.6}, "d24_pm_per_V": {"r²SCAN+rVV10": 8.4, "r²SCAN": 8.6, "PBEsol": 9.6, "LDA": 9.1, "HSE06": 7.2}, "d33f_pm_per_V": {"r²SCAN+rVV10": -4.4, "r²SCAN": -3.91, "PBEsol": -4.28, "LDA": -4.74, "HSE06": -3.59}, "C11_C22_C33_GPa": {"r²SCAN+rVV10": [352, 381, 375], "r²SCAN": [327, 380, 379], "PBEsol": [342, 369, 363], "LDA": [382, 387, 374], "HSE06": [323, 396, 393]}, "C23_C13_C12_GPa": {"r²SCAN+rVV10": [126, 103, 135], "r²SCAN": [127, 95, 125], "PBEsol": [125, 104, 135], "LDA": [132, 121, 155], "HSE06": [131, 91, 123]}, "C44_C55_C66_GPa": {"r²SCAN+rVV10": [85, 83, 118], "r²SCAN": [83, 75, 112], "PBEsol": [79, 78, 112], "LDA": [84, 87, 123], "HSE06": [86, 74, 112]}, "Hill_bulk_and_shear_moduli_GPa": {"r²SCAN+rVV10": [204, 105], "r²SCAN": [197, 101], "PBEsol": [200, 99], "LDA": [218, 106], "HSE06": [199, 103]}, "gap_eV": {"r²SCAN+rVV10": 4.44, "r²SCAN": 4.45, "PBEsol": 3.9, "LDA": 3.92, "HSE06": 5.6}, "lattice_constants_A": {"r²SCAN+rVV10": [5.275, 5.049, 5.08], "r²SCAN": [5.293, 5.06, 5.094], "PBEsol": [5.261, 5.04, 5.068], "LDA": [5.214, 5.005, 5.028], "HSE06": [5.276, 5.045, 5.08]}, "what_explains_them_in_r²SCAN+rVV10": {"volume_per_cation_site_A3": 33.83, "density_g_per_cm3": 5.955, "by_element": {"Al": {"coordination": 6.0, "bond_A": 1.946, "bader_charge_e": 2.6, "mean_born_charge_e": 3.43, "shift_against_O_pm_per_MV_per_cm": 0.5, "shift_against_O_pm_per_percent_of_strain": -0.99}, "Zr": {"coordination": 6.7, "bond_A": 2.142, "bader_charge_e": 2.69, "mean_born_charge_e": 5.35, "shift_against_O_pm_per_MV_per_cm": 0.92, "shift_against_O_pm_per_percent_of_strain": -1.21}, "O": {"coordination": 3.4, "bond_A": 2.134, "bader_charge_e": -1.35, "mean_born_charge_e": -2.66}, "F": {"coordination": 1.6, "bond_A": 2.053, "bader_charge_e": -0.88, "mean_born_charge_e": -1.48, "shift_against_O_pm_per_MV_per_cm": -0.66, "shift_against_O_pm_per_percent_of_strain": -0.64}}, "largest_shear_stress_that_the_held_shape_leaves_GPa": 0.6, "anions'_mean_polar_shift_A": 0.27, "vacancies'_and_guest_anions'_sites": [{"what": "F", "bonded_sites": ["Al", "Zr", "Zr"], "nearest_dopant_A": 2.0}], "effective_polar_frequency_per_cm": 305, "ions'_part_of_the_permittivity_33": {"linear": 22.3, "between fields of ±1 MV/cm": 22.3}, "with_the_ions_clamped": {"e33_C_per_m2": 0.62, "C33_GPa": 424}, "ions'_part_of_e33_C_per_m2": {"linear": -2.27, "between strains of ±0.5%": -2.28}}}, "tetragonal (P4₂/nmc)": {"mean_static_permittivity": {"r²SCAN+rVV10": 45.4, "r²SCAN": 52.2, "PBEsol": 48.1, "LDA": 37.5, "HSE06": 49.0}, "static_permittivity's_principal_values": {"r²SCAN+rVV10": [18.8, 57.5, 59.7], "r²SCAN": [18.5, 68.0, 69.9], "PBEsol": [20.2, 61.1, 63.0], "LDA": [21.5, 44.9, 46.0], "HSE06": [18.8, 63.8, 64.5]}, "mean_optical_permittivity": {"r²SCAN+rVV10": 5.02, "r²SCAN": 4.99, "PBEsol": 5.49, "LDA": 5.5, "HSE06": 4.66}, "Hill_bulk_and_shear_moduli_GPa": {"r²SCAN+rVV10": [189, 68]}, "gap_eV": {"r²SCAN+rVV10": 4.59, "r²SCAN": 4.6, "PBEsol": 4.02, "LDA": 4.0, "HSE06": 5.76}, "lattice_constants_A": {"r²SCAN+rVV10": [5.2, 5.077, 5.077], "r²SCAN": [5.227, 5.087, 5.087], "PBEsol": [5.177, 5.065, 5.065], "LDA": [5.103, 5.029, 5.029], "HSE06": [5.204, 5.07, 5.07]}, "share_of_Hf_and_Zr_with_eight_bonds_of_those_that_vacancies_allow": {"r²SCAN+rVV10": 1.0, "r²SCAN": 1.0, "PBEsol": 1.0, "LDA": 1.0, "HSE06": 1.0}, "what_explains_them_in_r²SCAN+rVV10": {"volume_per_cation_site_A3": 33.5, "density_g_per_cm3": 6.013, "by_element": {"Al": {"coordination": 4.6, "bond_A": 1.848, "bader_charge_e": 2.6, "mean_born_charge_e": 3.24, "shift_against_O_pm_per_MV_per_cm": 1.25}, "Zr": {"coordination": 6.6, "bond_A": 2.15, "bader_charge_e": 2.7, "mean_born_charge_e": 5.42, "shift_against_O_pm_per_MV_per_cm": 2.16}, "O": {"coordination": 3.2, "bond_A": 2.137, "bader_charge_e": -1.35, "mean_born_charge_e": -2.7}, "F": {"coordination": 1.1, "bond_A": 1.919, "bader_charge_e": -0.88, "mean_born_charge_e": -1.48, "shift_against_O_pm_per_MV_per_cm": -0.27}}, "largest_shear_stress_that_the_held_shape_leaves_GPa": 0.4, "anions'_mean_tetragonal_shift_along_a_b_c_A": [0.27, 0.04, 0.04], "vacancies'_and_guest_anions'_sites": [{"what": "F", "bonded_sites": ["Al", "Zr", "Zr", "Zr"], "nearest_dopant_A": 2.1}], "effective_polar_frequency_per_cm": 216, "ions'_part_of_the_permittivity_33": {"linear": 53.5, "between fields of ±1 MV/cm": 53.4}}}, "monoclinic (P2₁/c)": {"mean_static_permittivity": {"r²SCAN+rVV10": 19.4, "r²SCAN": 19.8, "PBEsol": 20.3, "LDA": 19.2, "HSE06": 19.0}, "static_permittivity's_principal_values": {"r²SCAN+rVV10": [16.0, 20.6, 21.7], "r²SCAN": [16.4, 20.9, 22.0], "PBEsol": [16.8, 21.4, 22.7], "LDA": [15.8, 20.2, 21.5], "HSE06": [16.1, 19.8, 21.0]}, "mean_optical_permittivity": {"r²SCAN+rVV10": 4.8, "r²SCAN": 4.77, "PBEsol": 5.21, "LDA": 5.21, "HSE06": 4.45}, "Hill_bulk_and_shear_moduli_GPa": {"r²SCAN+rVV10": [182, 85]}, "gap_eV": {"r²SCAN+rVV10": 4.15, "r²SCAN": 4.19, "PBEsol": 3.61, "LDA": 3.6, "HSE06": 5.34}, "lattice_constants_A": {"r²SCAN+rVV10": [5.318, 5.13, 5.199], "r²SCAN": [5.345, 5.149, 5.199], "PBEsol": [5.311, 5.125, 5.186], "LDA": [5.253, 5.082, 5.159], "HSE06": [5.332, 5.144, 5.177]}, "what_explains_them_in_r²SCAN+rVV10": {"angles_deg": [90.0, 90.0, 99.1], "volume_per_cation_site_A3": 35.01, "density_g_per_cm3": 5.754, "by_element": {"Al": {"coordination": 5.4, "bond_A": 1.935, "bader_charge_e": 2.6, "mean_born_charge_e": 3.43, "shift_against_O_pm_per_MV_per_cm": 0.97}, "Zr": {"coordination": 6.7, "bond_A": 2.138, "bader_charge_e": 2.68, "mean_born_charge_e": 5.27, "shift_against_O_pm_per_MV_per_cm": 0.56}, "O": {"coordination": 3.4, "bond_A": 2.131, "bader_charge_e": -1.35, "mean_born_charge_e": -2.63}, "F": {"coordination": 3.0, "bond_A": 2.248, "bader_charge_e": -0.84, "mean_born_charge_e": -1.5, "shift_against_O_pm_per_MV_per_cm": -0.74}}, "largest_shear_stress_that_the_held_shape_leaves_GPa": 0.5, "vacancies'_and_guest_anions'_sites": [{"what": "F", "bonded_sites": ["Al", "Zr", "Zr"], "nearest_dopant_A": 2.0}], "effective_polar_frequency_per_cm": 349, "ions'_part_of_the_permittivity_33": {"linear": 15.7, "between fields of ±1 MV/cm": 15.7}}}}, "changes": {"from": "ZrO2, stress-free", "the polar phase's mean static permittivity": {"r²SCAN+rVV10": -0.2, "r²SCAN": -0.2, "PBEsol": -0.3, "LDA": -0.2, "HSE06": -0.1, "methods_agree_on_the_sign": "too close to tell"}, "the polar phase's e33, in C/m²": {"r²SCAN+rVV10": 0.01, "r²SCAN": 0.0, "PBEsol": 0.01, "LDA": 0.01, "HSE06": 0.0, "methods_agree_on_the_sign": "too close to tell"}, "the polar phase's d33 with its plane clamped, in pm/V": {"r²SCAN+rVV10": 0.03, "r²SCAN": -0.01, "PBEsol": 0.01, "LDA": 0.02, "HSE06": -0.03, "methods_agree_on_the_sign": "too close to tell"}, "the tetragonal phase's mean static permittivity": {"r²SCAN+rVV10": -3.3, "r²SCAN": -4.6, "PBEsol": -3.4, "LDA": -2.7, "HSE06": -3.3, "methods_agree_on_the_sign": "yes"}, "the monoclinic phase's mean static permittivity": {"r²SCAN+rVV10": -0.4, "r²SCAN": -0.3, "PBEsol": -0.3, "LDA": -0.3, "HSE06": -0.2, "methods_agree_on_the_sign": "too close to tell"}}, "r²SCAN+rVV10_structure_of_the_polar_phase": {"cell_A": [[10.551, 0.0, 0.0], [0.0, 10.099, 0.0], [0.0, 0.0, 10.159]], "fractional_positions": {"Al": "0.9593 0.9889 0.9773", "Zr": "0.9843 0.9903 0.5024; 0.0137 0.7636 0.7584; 0.0179 0.7612 0.2481; 0.9856 0.4890 0.0006; 0.9865 0.4958 0.5010; 0.0137 0.2574 0.7491; 0.0139 0.2588 0.2573; 0.7624 0.9935 0.7484; 0.7725 0.9920 0.2436; 0.7381 0.7571 0.9997; 0.7351 0.7594 0.4996; 0.7654 0.4920 0.7499; 0.7674 0.4915 0.2513; 0.7364 0.2561 0.9998; 0.7349 0.2585 0.4997; 0.4868 0.9907 0.0006; 0.4847 0.9898 0.5010; 0.5140 0.7580 0.7505; 0.5180 0.7577 0.2515; 0.4872 0.4920 0.0018; 0.4844 0.4919 0.4996; 0.5152 0.2594 0.7491; 0.5176 0.2574 0.2507; 0.2627 0.9919 0.7551; 0.2676 0.9889 0.2535; 0.2351 0.7591 0.0038; 0.2328 0.7587 0.5046; 0.2636 0.4947 0.7502; 0.2644 0.4910 0.2490; 0.2429 0.2562 0.9944; 0.2355 0.2575 0.5005", "O": "0.8613 0.8628 0.8743; 0.8830 0.8553 0.6247; 0.8664 0.8553 0.3711; 0.8998 0.8641 0.1153; 0.9311 0.5937 0.8259; 0.8166 0.5906 0.5703; 0.9343 0.5900 0.3213; 0.8191 0.5906 0.0736; 0.8651 0.3561 0.8740; 0.8850 0.3577 0.6242; 0.8677 0.3548 0.3750; 0.8881 0.3514 0.1243; 0.9335 0.0906 0.8220; 0.8167 0.0911 0.5707; 0.9355 0.0900 0.3220; 0.8224 0.0871 0.0601; 0.6131 0.8935 0.8740; 0.6332 0.8940 0.6242; 0.6171 0.8942 0.3741; 0.6418 0.8905 0.1239; 0.6833 0.6601 0.8202; 0.5666 0.6601 0.5700; 0.6842 0.6575 0.3217; 0.5694 0.6585 0.0708; 0.6154 0.3939 0.8743; 0.6345 0.3941 0.6243; 0.6165 0.3928 0.3751; 0.6378 0.3926 0.1246; 0.6820 0.1605 0.8190; 0.5671 0.1593 0.5696; 0.6880 0.1596 0.3165; 0.5691 0.1572 0.0715; 0.3625 0.8579 0.8766; 0.3827 0.8568 0.6275; 0.3670 0.8532 0.3772; 0.3938 0.8576 0.1255; 0.4324 0.5914 0.8221; 0.3181 0.5913 0.5728; 0.4337 0.5883 0.3188; 0.3177 0.5882 0.0719; 0.3656 0.3579 0.8742; 0.3843 0.3567 0.6245; 0.3647 0.3560 0.3739; 0.3884 0.3543 0.1233; 0.4312 0.0936 0.8237; 0.3160 0.0897 0.5724; 0.4357 0.0904 0.3225; 0.3142 0.0891 0.0712; 0.1021 0.8989 0.8937; 0.1320 0.8952 0.6336; 0.1163 0.8932 0.3823; 0.1524 0.8750 0.1412; 0.1817 0.6638 0.8216; 0.0668 0.6604 0.5774; 0.1830 0.6539 0.3295; 0.0722 0.6478 0.0774; 0.1154 0.3938 0.8745; 0.1357 0.3939 0.6242; 0.1148 0.3926 0.3748; 0.1361 0.3731 0.1234; 0.1830 0.1620 0.8194; 0.0660 0.1600 0.5689; 0.1823 0.1582 0.3181", "F": "0.0599 0.1271 0.0622"}}, "run_times": ["one phase's search with PET-MAD, and its r²SCAN+rVV10 relaxations in our DFT code, 6 runs (96 atoms): 485 to 1,774 s each on 8 vCPUs (AMD EPYC).", "r²SCAN+rVV10 relaxations and responses to fields and strains, for 3 phases, in our DFT code (96 atoms): 3,224 s on 16 vCPUs (Intel Xeon).", "the phases relaxed again in r²SCAN, in our DFT code, with steps from PET-MAD (96 atoms): 149 s on 8 vCPUs (AMD EPYC).", "r²SCAN relaxations and responses to fields and strains, for 3 phases, in our DFT code (96 atoms): 2,030 s on 16 vCPUs (AMD EPYC).", "the phases relaxed again in PBEsol, in our DFT code, with steps from PET-MAD (96 atoms): 126 s on 8 vCPUs (AMD EPYC).", "PBEsol relaxations and responses to fields and strains, for 3 phases, in our DFT code (96 atoms): 1,341 s on 16 vCPUs (AMD EPYC).", "the phases relaxed again in LDA, in our DFT code, with steps from PET-MAD (96 atoms): 221 s on 8 vCPUs (AMD EPYC).", "LDA relaxations and responses to fields and strains, for 3 phases, in our DFT code (96 atoms): 1,316 s on 16 vCPUs (AMD EPYC).", "HSE06 relaxations and responses to fields and strains, for 3 phases, in our DFT code (96 atoms): 335 s on one H200."]}